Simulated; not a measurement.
{"formula": "K2CaCuBr5", "space_group": "Cmc2_1", "property": "effective masses", "method": {"name": "r²SCAN+rVV10 without spin–orbit coupling or phonons, as the bare bands' conductivity masses, averaged over each edge's carriers at 300 K", "program": "The DFT code and BoltzTraP2 26.3.1", "known_error": "In our tests against HSE06 with spin–orbit coupling, r²SCAN's mean masses were 8% off for the electrons of 12 semiconductors and 13% off for the holes of nine, which were mostly too light."}, "notes": ["A carrier's mass is the harmonic mean over directions.", "The distance to the next band is the least at one k-point, among the states within 0.1 eV of the edge.", "Values are capped at 50 mₑ. A heavier mass is only rough, and the interpolation's noise can make it far too light.", "The remaining notes are on the crystal's structure and ground state.", "r²SCAN binds monovalent Cu in halides too weakly against divalent Cu and the metal, by 0.3 to 0.5 eV for each Cu atom in our tests against measurement. So it makes the real CuCl, CuBr and CuI unstable, and halides with less Cu too stable.", "r²SCAN+rVV10 puts Cu's and Ag's filled d levels too high, so such a compound's gap is typically 1 to 2 eV too narrow, and can close."], "structure": {"cell": {"a": 4.225, "b": 18.598, "c": 13.401}, "sites": [["K", "4a", 0, 0.1159, 0], ["K", "4a", 0, 0.1201, 0.3542], ["Ca", "4a", 0, 0.1947, 0.6664], ["Cu", "4a", 0, 0.4446, 0.2641], ["Br", "4a", 0, 0.0397, 0.6719], ["Br", "4a", 0, 0.2993, 0.0194], ["Br", "4a", 0, 0.3096, 0.3171], ["Br", "4a", 0, 0.3471, 0.6768], ["Br", "4a", 0, 0.5015, 0.4243]], "relaxed_in": "r²SCAN+rVV10", "starting_structure": "a calculated one from the Alexandria database"}, "values": {"electron_mass_mₑ": 0.35, "electron_masses_by_direction_mₑ": {"along a": 0.28, "along c": 0.36, "along b": 0.47}, "electron_density_of_states_mass_mₑ": 0.35, "effective_density_of_conduction_states_at_300_K_per_cm3": 5.2e+18, "conduction_bottom_at": "Γ", "distance_to_the_next_conduction_band_eV": 0.23, "hole_mass_mₑ": 2.7, "hole_masses_by_direction_mₑ": {"along a": 1.2, "along c": 3.2, "along b": "over 50"}, "hole_density_of_states_mass_mₑ": 5.6, "effective_density_of_valence_states_at_300_K_per_cm3": 3.3e+20, "valence_top_at": "Γ", "distance_to_the_next_valence_band_eV": 0.0}, "ground_state": {"method": "r²SCAN+rVV10", "program": "dft", "energy_above_hull_meV_per_atom": 6, "magnetic_order": "none"}, "notes_on_the_results": {"notes": ["Holes, whose edge lies at Γ: 1.25 mₑ along a, 3.20 along c and 2700 along b, with a harmonic mean of 2.70. Their density-of-states mass, with all bands and valleys, is 5.63 mₑ. At the edge's own wavevector, the next band lies 0.02 eV lower. Among the states within 0.1 eV of the edge, that vertical distance falls to zero."]}, "run_times": {"this_property": ["r²SCAN+rVV10 single point with band energies, 6 runs (18 atoms, 20 k-points): from 23 s (bands at 28 k-points) to 92 s (bands at 241 k-points) on 16 vCPUs, summing to 5.2 min.", "r²SCAN+rVV10 single point with band energies (18 atoms, 20 k-points, bands at 1 k-point): 23 s on 4 vCPUs (Intel Xeon).", "BoltzTraP2, band interpolation and Boltzmann transport (18 atoms, 8 bands, 421 irreducible k-points): 17 s on 4 vCPUs (AMD EPYC).", "Together these used 86 vCPU-minutes."]}}